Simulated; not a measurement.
{"formula": "ThSiTe", "space_group": "I4/mmm", "property": "band gap", "method": {"name": "HSE06, without phonons or spin–orbit coupling, but for the values that name the coupling", "program": "dft", "known_error": "In our tests HSE06 closed several narrow gaps, of up to 0.3 eV, and an optical one of 0.75 eV. A zero can also be false where the real crystal has a lower symmetry."}, "notes": ["The calculation keeps the crystal's symmetry, so it could miss a gap that needs orbitals or charges to order, or atoms to pair.", "The remaining notes are on the crystal's structure and ground state.", "A real form can lie above another if it is made at high pressure or temperature. DFT can also misrank two forms, as r²SCAN puts rutile above anatase, and hcp Co above bcc."], "caution": "The crystal's structure or ground state is in some doubt; see the notes after the results.", "structure": {"cell": {"a": 4.155, "c": 18.462}, "sites": [["Th", "4e", 0, 0, 0.1206], ["Si", "4c", 0, 0.5, 0], ["Te", "4e", 0, 0, 0.3109]], "relaxed_in": "r²SCAN+rVV10", "starting_structure": "a calculated one from the Materials Project"}, "values": {"band_gap_eV": 0.0, "band_gap_with_spin_orbit_eV": 0.0}, "ground_state": {"method": "r²SCAN+rVV10", "program": "dft", "energy_above_hull_meV_per_atom": 30, "band_gap_eV": 0.0, "band_gap_with_spin_orbit_eV": 0.0, "magnetic_order": "none"}, "notes_on_the_results": {"notes": ["The valence and conduction bands overlap, by at least 0.38 eV.", "When HSE06 is made self-consistent with spin–orbit coupling, any gap is still under 0.05 eV.", "The remaining notes are on the crystal's structure and ground state.", "The crystal lies 30 meV per atom above another structure of this formula, one from our own calculations in space group Imm2."]}, "run_times": {"this_property": ["HSE06 single point with band energies (6 atoms, 147 k-points, bands at 11 k-points): 3.1 min on 16 vCPUs (AMD EPYC).", "HSE06+SOC single point with band energies (6 atoms, 147 k-points, bands at 2 k-points): 5.7 min on 16 vCPUs (AMD EPYC).", "Together these used 2.3 vCPU-hours."]}}